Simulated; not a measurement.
{"formula": "Sr2MgPt4As3", "space_group": "P-4m2", "property": "orbital make-up of the electronic states", "method": {"name": "r²SCAN, with Löwdin's projections of the states", "program": "our DFT code", "known_error": "In our tests on 61 crystals, our DFT code and VASP agreed within 0.05 eV on a centre and 1 point on a share nine times in ten, but another choice of orbitals often changes a share by 10 to 60% of itself, and typically moves a centre by 0.1 eV, or by 0.3 for an early metal's d and 0.7 for a metal's p."}, "notes": ["Our DFT code projects the states on free atoms' orbitals, made orthogonal by Löwdin's method, and our own script averages over energy, so counts and shares are approximate.", "A shell's centre is the mean energy of the middle 80% of its filled states, over all its element's atoms, and its marks are the means around their 10% and 90% points. Its count includes its share of the bonds, so a formally empty shell has one too.", "Energies are from the Fermi level, and states are counted down to −12 eV, or −17 for As 4s and As 4p. A shell may have gaps between its marks, so its centre is a mean and needn't be a level. Weight in a distant band can pull a mark far out, and the centre too.", "Densities of states are of both spins, and are converged to about 5%, except beside narrow peaks and in dips. Those at the Fermi level are averaged over about 0.1 eV, so beside a steep edge they take in its tail.", "The rest of the states lies in shells that aren't named, such as most elements' outer s, or in no orbital, as between the atoms. Most metals' empty p shells aren't projected on, so their neighbours' counts and shares take in part of that weight.", "The empty d shell of Sr is projected on for the shares, and not for the counts.", "The d shell of Sr is wide enough to take in part of the neighbours' states, so its weight at the Fermi level can be too high.", "These states are calculated without spin–orbit coupling, which would split Pt 5d."], "values": {"filled_shells": {"Pt 5d": {"electrons_per_atom": 9.1, "centre_eV": -3.55, "lower_mark_eV": -5.4, "upper_mark_eV": -1.6}, "As 4s": {"electrons_per_atom": 1.7, "centre_eV": -11.88, "lower_mark_eV": -12.7, "upper_mark_eV": -5.1}, "As 4p": {"electrons_per_atom": 3.9, "centre_eV": -4.34, "lower_mark_eV": -6.6, "upper_mark_eV": -0.7}}, "states_at_the_fermi_level_per_eV_per_atom": 0.47, "mean_states_per_eV_per_atom_in_ranges_from_the_fermi_level": {"−1.5 to 0 eV": 0.49, "−0.3 to 0 eV": 0.46, "0 to 0.3 eV": 0.48, "0 to 1.5 eV": 0.35}, "shares_at_the_fermi_level_percent": {"Pt 5d": 37, "As 4p": 29, "Sr 4d": 15, "As 4s": 4, "the rest": 15}, "states_at_the_fermi_level_per_eV_per_atom_of_its_element": {"Sr 4d": 0.35, "Pt 5d": 0.43, "As 4s": 0.066, "As 4p": 0.46}}, "structure": {"cell": {"a": 4.375, "c": 10.471}, "sites": [["Sr", "2g", 0, 0.5, 0.258], ["Mg", "1a", 0, 0, 0], ["Pt", "1c", 0.5, 0.5, 0.5], ["Pt", "1d", 0, 0, 0.5], ["Pt", "2g", 0, 0.5, 0.8649], ["As", "1b", 0.5, 0.5, 0], ["As", "2g", 0, 0.5, 0.628]], "relaxed_in": "r²SCAN", "starting_structure": "a calculated one from the Alexandria database"}, "ground_state": {"method": "r²SCAN", "program": "our DFT code", "energy_above_hull_meV_per_atom": 123, "magnetic_order": "none"}, "notes_on_the_results": {"notes": ["Within 1.5 eV of the Fermi level the density of states, per eV and atom and averaged over about 0.1 eV, is highest (0.64) at −0.85 eV. Within 1.5 eV of the Fermi level it is lowest (0.27) at +1.30 eV."]}, "run_times": {"this_property": ["Our DFT code, r²SCAN single point with density of states, 2 runs (10 atoms, 256 k-points, 1,575-point k-mesh for the density of states): 50 to 77 s each on 16 vCPUs (Intel Xeon).", "Of these, the runs added for the analysis of the shells (methods run: r²SCAN) used 21 vCPU-minutes.", "Of these, the runs added for the analysis of the Fermi level (methods run: r²SCAN) used 13 vCPU-minutes.", "A calculation may also rest on runs that weren't added for it."]}}